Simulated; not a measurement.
{"material": "amorphous Sb₄₂Ge₁₈S₂₃Te₁₇", "family": "infrared chalcogenide glasses", "design": {"base": "Sb", "second": "Ge", "second_percent": 18, "third": "S", "third_percent": 23, "fourth": "Te", "fourth_percent": 17}, "nominal_atomic_percent": {"Ge": 18.0, "S": 23.0, "Sb": 42.0, "Te": 17.0}, "method": "One cell of this glass, which learned potentials quenched from the melt and DFT then relaxed. One cell's values scatter about the glass's. The melts were cooled under a load, which was chosen to bring six trial glasses near their measured densities. So fast a quench leaves more disorder than a real glass has, and the composition may really crystallise or unmix. The cells were relaxed in r²SCAN+rVV10 at one k-point, without spin, first by VASP and then more tightly by our DFT code, which moved this cell's atoms by up to 0.03 Å. The density, the neighbours, the spectrum and HSE06's levels are our DFT code's, of the cells as it left them. The moduli, the formation energy and any dielectric constant are VASP's, of the cells as VASP had left them. A cell counts as relaxed if no force is over 0.15 eV/Å. A learned potential proposes how the ions follow a strain or a field, and directions in which it slides are pinned. That can leave one cell's modulus a fifth too high. The moduli are Voigt's averages, an upper bound. Neighbours are counted within 0.4 Å of the sum of their covalent radii but not across four-membered rings, and their means are over the atoms. The mean bond length averages each kind of bond's median. The formation energy is from the elements' crystals and molecules, whose runs had their own cutoff and k-meshes, with no correction. The electrons' responses are plain r²SCAN's. The spectrum is our DFT code's, of independent electrons on a 2×2×2 mesh, with the empty bands raised by HSE06's shift. Tauc's line is fitted where α is 100,000 to 400,000 per cm. The index is at 1550 nm, from that spectrum alone. The index leaves out the defects' absorption, below the Tauc gap or under 0.25 eV in r²SCAN. A nearly gapless cell's index can be a fifth from the others'. In plain r²SCAN this cell's gap is 0.34 eV at Γ, but it has none on the spectrum's mesh, so a gap at Γ overstates its band gap.", "check_against_measurements": {"summary": "Against measurements on chalcogenide films and glasses, this method's mean error, and its root-mean-square error in a change, were: density 3% low and 4% (32 cases, and 1 with no value); Young's modulus 14% low and 20% (32 cases); index 7% high and 11% (18 cases); dielectric constant κ 4% high and 24% (8 cases, and 2 with no value); Tauc gap 22% low and 29% (27 cases). Over amorphous materials of all sorts, they were 1% high and 2% for 50 bond lengths, and 1% high and 13% for 53 coordination numbers. Between like materials the Tauc gap did no better than predicting no change. There were too few cases to judge dielectric constant κ. No formation energy or thermal conductivity was compared. The check didn't have our DFT code's relaxation, spectra and levels, so the errors with those are untested.", "properties": {"density": {"bar": "met", "least_change_taken_as_resolved": "10%"}, "Young's modulus": {"bar": "missed, with an error in a change of 20%, against a bar of 13% and 44% for predicting no change", "least_change_taken_as_resolved": "22%"}, "refractive index": {"bar": "missed, with an error in a change of 11%, against a bar of 3.5% and 22% for predicting no change", "least_change_taken_as_resolved": "13%"}, "mean bond length": {"bar": "missed, with an error in a change of 2.7% among films, against a bar of 2% and 22% for predicting no change", "least_change_taken_as_resolved": "4%"}, "mean coordination number": {"bar": "missed, with an error in a change of 13% (15% among films), against a bar of 10% and 69% for predicting no change", "least_change_taken_as_resolved": "17%"}}, "failed": {"Tauc gap, between like materials": "an error in a change of 29%, against a bar of 9% and 24% for predicting no change"}}, "atoms_in_the_cell": {"Ge": 18, "S": 23, "Sb": 42, "Te": 17}, "density_g_per_cm3": 5.157, "youngs_modulus_gpa": null, "mean_coordination": 2.82, "mean_bond_length_angstrom": 2.65, "formation_energy_ev_per_atom": -0.022, "refractive_index": 4.32, "tauc_gap_ev": 0.509, "bulk_modulus_gpa": null, "shear_modulus_gpa": null, "hse06_gap_between_levels_at_gamma_ev": 0.456, "failures": ["It gave no response to a field. As VASP had left it, its gap in r²SCAN is under 0.25 eV, which is too narrow for a finite field."], "structure_from_the_learned_potential": {"cubic_cell_side_angstrom": 14.27, "positions_angstrom": {"Ge": [[6.714, 13.353, 2.999], [2.758, 3.619, 13.794], [9.144, 5.169, 0.099], [2.734, 10.013, 10.572], [11.168, 13.288, 8.331], [4.471, 5.214, 11.331], [5.393, 11.007, 8.945], [12.388, 3.052, 5.476], [9.246, 5.496, 10.765], [5.014, 10.12, 1.631], [10.959, 6.516, 7.114], [13.293, 3.754, 1.424], [0.728, 13.056, 10.182], [8.106, 13.393, 9.971], [13.218, 0.175, 7.559], [12.449, 12.623, 12.815], [4.798, 2.964, 6.997], [0.996, 6.122, 12.25]], "S": [[10.5, 11.449, 12.952], [13.041, 12.007, 10.696], [0.535, 4.007, 13.612], [3.334, 3.59, 1.667], [3.934, 8.055, 1.542], [10.17, 0.05, 10.095], [8.204, 9.51, 6.276], [6.65, 0.323, 4.916], [3.612, 11.279, 0.342], [5.022, 7.256, 10.534], [3.015, 1.779, 7.83], [8.36, 6.405, 1.748], [0.311, 5.66, 7.069], [7.957, 6.013, 12.637], [0.285, 7.573, 14.012], [8.624, 11.477, 8.933], [6.699, 0.044, 8.424], [2.403, 12.128, 11.398], [6.207, 7.781, 3.932], [4.103, 5.134, 6.45], [3.474, 5.79, 13.303], [3.446, 10.006, 8.447], [9.821, 3.34, 11.099]], "Sb": [[13.47, 9.182, 12.582], [13.234, 7.702, 6.145], [7.111, 11.641, 6.965], [3.697, 1.701, 12.234], [8.839, 2.559, 6.629], [4.011, 6.738, 3.693], [7.375, 5.812, 8.875], [12.406, 12.005, 1.97], [0.791, 12.55, 7.581], [9.211, 13.285, 14.013], [8.902, 2.381, 3.531], [3.064, 13.216, 1.88], [1.294, 0.078, 14.167], [11.249, 3.723, 7.807], [8.522, 5.746, 6.195], [4.924, 2.015, 4.459], [2.53, 6.38, 7.965], [6.085, 6.663, 0.445], [6.818, 2.973, 8.904], [6.76, 10.123, 11.089], [12.17, 10.746, 8.114], [6.696, 4.222, 3.797], [0.77, 3.495, 5.589], [0.192, 11.565, 14.246], [12.089, 3.536, 12.017], [8.825, 10.125, 2.815], [0.867, 9.194, 2.912], [5.778, 3.795, 1.057], [11.052, 7.421, 11.447], [13.024, 7.19, 3.28], [4.64, 13.455, 9.734], [9.384, 12.977, 2.644], [6.467, 7.834, 6.367], [4.437, 8.906, 12.309], [12.41, 0.392, 5.047], [13.931, 11.405, 4.324], [2.937, 14.162, 6.264], [13.957, 2.476, 8.631], [13.33, 0.82, 1.554], [6.092, 3.19, 12.014], [11.532, 0.744, 13.542], [6.455, 12.902, 12.003]], "Te": [[13.002, 5.737, 10.358], [11.086, 4.28, 3.558], [11.244, 9.328, 1.59], [5.392, 0.371, 1.121], [10.294, 8.48, 8.827], [5.291, 11.299, 3.937], [11.655, 5.707, 14.03], [2.485, 4.297, 9.913], [7.312, 10.001, 0.416], [1.143, 0.789, 4.214], [0.77, 5.095, 3.138], [8.849, 2.625, 0.469], [0.588, 8.642, 10.145], [0.404, 1.208, 11.084], [11.497, 10.345, 5.361], [9.717, 14.041, 6.257], [2.483, 8.627, 5.181]]}}, "structure_relaxed_by_dft": {"cubic_cell_side_angstrom": 14.428, "positions_angstrom": {"Ge": [[6.646, 13.402, 3.106], [2.814, 3.707, 14.055], [9.287, 5.257, 14.371], [2.729, 10.215, 10.699], [11.293, 13.299, 8.446], [4.456, 5.383, 11.55], [5.436, 11.174, 9.072], [12.562, 3.068, 5.478], [9.425, 5.639, 10.814], [4.866, 10.238, 1.743], [11.164, 6.569, 6.742], [13.497, 3.888, 1.413], [0.69, 13.188, 10.288], [8.248, 13.482, 10.069], [13.315, 0.136, 7.652], [12.48, 12.801, 12.897], [4.939, 2.929, 7.286], [1.068, 6.227, 12.441]], "S": [[10.495, 11.722, 13.019], [13.132, 12.174, 10.79], [0.586, 4.138, 13.753], [3.309, 3.483, 1.744], [3.539, 8.444, 1.746], [10.271, 0.041, 10.141], [8.145, 9.449, 6.498], [6.768, 0.282, 4.977], [3.493, 11.411, 0.394], [4.937, 7.415, 10.689], [3.072, 1.732, 7.959], [8.53, 6.407, 1.679], [0.551, 5.773, 7.21], [8.159, 6.161, 12.639], [0.167, 7.681, 14.1], [8.759, 11.568, 9.01], [6.809, 0.075, 8.634], [2.352, 12.294, 11.547], [6.494, 7.981, 3.821], [4.198, 4.971, 6.505], [3.534, 5.87, 13.589], [3.445, 10.255, 8.578], [10.061, 3.481, 11.091]], "Sb": [[13.64, 9.347, 12.627], [14.171, 7.947, 6.327], [7.196, 11.671, 7.071], [3.626, 1.97, 12.199], [8.91, 2.527, 6.619], [4.646, 6.602, 3.041], [7.426, 5.969, 9.05], [12.367, 12.252, 2.013], [0.811, 12.722, 7.676], [9.349, 13.609, 14.176], [9.172, 2.365, 3.721], [2.847, 13.22, 2.014], [1.238, 14.389, 14.311], [11.293, 3.806, 7.701], [8.554, 5.713, 6.446], [5.063, 2.023, 4.677], [2.851, 6.351, 8.063], [6.209, 6.341, 0.634], [6.898, 3.139, 9.262], [6.79, 10.231, 11.223], [12.333, 10.68, 8.066], [6.807, 4.048, 3.713], [0.801, 3.397, 5.736], [14.419, 11.742, 14.409], [12.294, 3.69, 12.104], [8.89, 10.263, 2.777], [0.79, 9.473, 3.016], [6.003, 3.428, 1.002], [11.329, 7.507, 11.455], [13.322, 7.313, 3.597], [4.799, 13.645, 9.915], [9.399, 13.123, 2.647], [6.41, 7.766, 6.257], [4.43, 9.109, 12.425], [12.48, 0.381, 5.141], [13.793, 11.612, 4.389], [3.026, 14.217, 6.472], [14.024, 2.509, 8.604], [13.52, 0.886, 1.533], [6.096, 3.377, 12.058], [11.722, 0.818, 13.685], [6.595, 12.969, 12.143]], "Te": [[13.281, 5.767, 10.412], [11.252, 4.301, 3.561], [11.319, 9.558, 1.555], [5.152, 0.249, 1.333], [10.602, 8.449, 8.757], [5.085, 11.435, 4.065], [11.825, 5.807, 14.1], [2.589, 4.246, 10.102], [7.168, 10.056, 0.517], [1.237, 0.729, 4.428], [0.808, 5.266, 3.1], [8.884, 2.757, 0.329], [0.631, 8.792, 10.238], [0.315, 1.211, 11.069], [11.464, 10.328, 5.407], [9.89, 14.086, 6.291], [2.251, 8.93, 5.376]]}}, "structure_as_vasp_had_left_it": {"cubic_cell_side_angstrom": 14.433, "positions_angstrom": {"Ge": [[6.645, 13.398, 3.094], [2.812, 3.716, 14.057], [9.288, 5.249, 14.386], [2.738, 10.213, 10.703], [11.297, 13.305, 8.443], [4.466, 5.381, 11.554], [5.442, 11.178, 9.07], [12.565, 3.075, 5.486], [9.428, 5.637, 10.827], [4.857, 10.238, 1.746], [11.184, 6.573, 6.744], [13.479, 3.897, 1.432], [0.696, 13.193, 10.286], [8.248, 13.489, 10.07], [13.321, 0.141, 7.652], [12.485, 12.799, 12.892], [4.946, 2.924, 7.291], [1.065, 6.231, 12.442]], "S": [[10.499, 11.711, 13.005], [13.145, 12.166, 10.784], [0.582, 4.141, 13.771], [3.329, 3.503, 1.747], [3.527, 8.439, 1.745], [10.275, 0.045, 10.138], [8.147, 9.454, 6.493], [6.78, 0.282, 4.963], [3.487, 11.415, 0.392], [4.956, 7.415, 10.693], [3.074, 1.729, 7.963], [8.523, 6.398, 1.694], [0.558, 5.785, 7.22], [8.154, 6.155, 12.653], [0.168, 7.682, 14.114], [8.762, 11.57, 9.009], [6.806, 0.076, 8.631], [2.36, 12.298, 11.548], [6.474, 7.99, 3.831], [4.2, 4.967, 6.507], [3.535, 5.879, 13.591], [3.449, 10.254, 8.577], [10.065, 3.476, 11.106]], "Sb": [[13.642, 9.351, 12.641], [14.19, 7.966, 6.338], [7.202, 11.684, 7.061], [3.616, 1.966, 12.202], [8.91, 2.525, 6.62], [4.633, 6.595, 3.049], [7.43, 5.973, 9.055], [12.367, 12.263, 2.007], [0.815, 12.724, 7.668], [9.342, 13.593, 14.166], [9.178, 2.359, 3.716], [2.849, 13.236, 2.005], [1.237, 14.401, 14.293], [11.294, 3.808, 7.718], [8.564, 5.714, 6.443], [5.06, 2.014, 4.676], [2.866, 6.355, 8.075], [6.204, 6.35, 0.636], [6.914, 3.129, 9.266], [6.808, 10.233, 11.222], [12.346, 10.684, 8.07], [6.805, 4.053, 3.721], [0.803, 3.411, 5.749], [14.43, 11.742, 14.408], [12.303, 3.687, 12.125], [8.895, 10.251, 2.783], [0.8, 9.489, 3.011], [5.987, 3.428, 1.006], [11.326, 7.514, 11.466], [13.326, 7.331, 3.605], [4.792, 13.651, 9.916], [9.404, 13.119, 2.643], [6.406, 7.768, 6.271], [4.444, 9.11, 12.434], [12.489, 0.383, 5.132], [13.794, 11.627, 4.395], [3.034, 14.228, 6.458], [14.028, 2.523, 8.605], [13.513, 0.88, 1.526], [6.103, 3.366, 12.071], [11.711, 0.816, 13.676], [6.596, 12.976, 12.153]], "Te": [[13.283, 5.767, 10.419], [11.251, 4.319, 3.572], [11.327, 9.553, 1.545], [5.161, 0.254, 1.31], [10.604, 8.452, 8.761], [5.066, 11.443, 4.069], [11.828, 5.819, 14.119], [2.588, 4.245, 10.11], [7.162, 10.055, 0.52], [1.232, 0.745, 4.421], [0.807, 5.278, 3.104], [8.894, 2.743, 0.337], [0.637, 8.786, 10.247], [0.302, 1.21, 11.076], [11.46, 10.328, 5.408], [9.893, 14.082, 6.284], [2.272, 8.935, 5.374]]}}, "notes_on_the_results": {"why_null": "Values of youngs_modulus_gpa, bulk_modulus_gpa and shear_modulus_gpa that aren't known to be sound are left out."}, "run_times": ["melt and quench on a learned NEP in LAMMPS, and an anneal on PET-MAD-S 1.6, 6 runs (100 atoms): 1,025 to 1,444 s each on 4 vCPUs (AMD EPYC).", "r²SCAN+rVV10 relaxation in our DFT code, 6 runs (100 atoms): 57 to 251 s each on 8 vCPUs (AMD EPYC).", "r²SCAN optical spectrum and HSE06 levels in our DFT code, 6 runs (100 atoms): 91 to 200 s each on 16 vCPUs (AMD EPYC)."]}